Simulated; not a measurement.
{"formula": "SrZn12", "space_group": "I4/mmm", "property": "orbital make-up of the electronic states", "method": {"name": "r²SCAN, with Löwdin's projections of the states", "program": "our DFT code", "known_error": "In our tests on 61 crystals, our DFT code and VASP agreed within 0.05 eV on a centre and 1 point on a share nine times in ten, but another choice of orbitals often changes a share by 10 to 60% of itself, and typically moves a centre by 0.1 eV, or by 0.3 for an early metal's d and 0.7 for a metal's p."}, "notes": ["Our DFT code projects the states on free atoms' orbitals, made orthogonal by Löwdin's method, and our own script averages over energy, so counts and shares are approximate.", "A shell's centre is the mean energy of the middle 80% of its filled states, over all its element's atoms, and its marks are the means around their 10% and 90% points. Its count includes its share of the bonds, so a formally empty shell has one too.", "In our tests against measurement (in arXiv:1505.05245 and arXiv:2007.11150), r²SCAN put the d states of Zn and Cd 1.6 to 3.2 eV too high.", "Energies are from the Fermi level, and states are counted down to −17 eV. A shell may have gaps between its marks, so its centre is a mean and needn't be a level. Weight in a distant band can pull a mark far out, and the centre too.", "Densities of states are of both spins, and are converged to about 5%, except beside narrow peaks and in dips. Those at the Fermi level are averaged over about 0.1 eV, so beside a steep edge they take in its tail.", "The empty d shell of Sr is projected on for the shares, and not for the counts.", "The d shell of Sr is wide enough to take in part of the neighbours' states, so its weight at the Fermi level can be too high."], "caution": "Some of these results are doubtful; see the notes after them.", "structure": {"cell": {"a": 8.973, "c": 5.125}, "sites": [["Sr", "2a", 0, 0, 0], ["Zn", "8f", 0.25, 0.25, 0.25], ["Zn", "8i", 0.3572, 0, 0], ["Zn", "8j", 0.2696, 0.5, 0]], "relaxed_in": "r²SCAN", "starting_structure": "a calculated one from the Alexandria database"}, "values": {"filled_shells": {"Zn 3d": {"electrons_per_atom": 10.0, "centre_eV": -7.69, "lower_mark_eV": -8.4, "upper_mark_eV": -7.1}}, "states_at_the_fermi_level_per_eV_per_atom": 0.22, "mean_states_per_eV_per_atom_in_ranges_from_the_fermi_level": {"−1.5 to 0 eV": 0.33, "−0.3 to 0 eV": 0.27, "0 to 0.3 eV": 0.23, "0 to 1.5 eV": 0.22}, "shares_at_the_fermi_level_percent": {"Sr 4d": 22, "Zn 3d": 2, "the rest": 76}, "states_at_the_fermi_level_per_eV_per_atom_of_its_element": {"Sr 4d": 0.62, "Zn 3d": 0.005}}, "ground_state": {"method": "r²SCAN", "program": "our DFT code", "energy_above_hull_meV_per_atom": 81, "magnetic_order": "none"}, "notes_on_the_results": {"notes": ["Within 1.5 eV of the Fermi level the density of states, per eV and atom and averaged over about 0.1 eV, is highest (0.39) at −0.35 eV. Within 1.5 eV of the Fermi level it is lowest (0.20) at +0.40 eV.", "The rest of the states lies in shells that aren't named, such as most elements' outer s, or in no orbital, as between the atoms. At the Fermi level it is so large that the named shells are a poor description. Most metals' empty p shells aren't projected on, so their neighbours' counts and shares take in part of that weight."]}, "run_times": {"this_property": ["Our DFT code, r²SCAN single point with density of states, 2 runs (13 atoms, 8×8×8 k-mesh, 15×15×15 k-mesh for the density of states): 56 to 62 s each on 16 vCPUs (Intel Xeon).", "Of these, the runs added for the analysis of the shells (methods run: r²SCAN) used 17 vCPU-minutes.", "Of these, the runs added for the analysis of the Fermi level (methods run: r²SCAN) used 15 vCPU-minutes.", "A calculation may also rest on runs that weren't added for it."]}}